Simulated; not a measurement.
{"formula": "CuPt2S4", "space_group": "P2/m", "property": "doping limits", "method": {"name": "r²SCAN supercells of the charged native defects, at one k-point, corrected for their size, and set against HSE06's band edges", "program": "VASP 6.6.1, with our DFT code for the band edges and the permittivity, and pydefect 0.10.1 for the correction", "known_error": "Where two crystals' limits differed by 0.75 eV or more, the one with the lower value had reached the higher measured carrier density in 26 of 26 p-type pairs, mostly against three oxides, and 36 of 47 n-type ones, and in wide gaps the limits can be too hopeful by 0.7 eV or more."}, "notes": ["The limits are from vacancies of Cu, Pt and S; interstitial Cu, Pt and S; the antisites Cu on Pt, Cu on S, Pt on Cu, Pt on S, S on Cu and S on Pt. Net charges are in brackets, with any spin. The elements' usual charges are no guide here, so each is taken with its electrons paired at growing charges of both signs, up to one that is too great for it, and beyond 4 only as far as its ions' full charges lead. Unpaired electrons are tried where one of those states has a level for them. A listed state needn't be the defect's stable one anywhere in the gap, and at a high charge may include carriers that the host traps beside it. A defect that rebuilds its bonds in a way that wasn't calculated may cost less, which would make a limit too hopeful. The supercell has 56 atoms, and its images lie 9.7 Å apart. There, at one mean-value k-point, away from Γ, VASP relaxed 207 defect structures with PBEsol, and then, with r²SCAN, each defect's best at each charge that it held. A relaxation stops, often at its first step in the second functional, once it is predicted to gain under 4 meV more in the first or 8 meV in the second, and that gain is counted. One that runs out of steps may have up to 50 meV left. The size correction (after Kumagai and Oba) uses a static permittivity of 14 to 25 by axis.", "A limit is the Fermi level at which the first of these native defects costs nothing, and says nothing of whether a dopant dissolves or is shallow.", "The remaining notes are on the crystal's structure and ground state.", "r²SCAN puts Cu's and Ag's filled d levels too high, so such a compound's gap is typically 0.6 to 1.1 eV too narrow, and can close."], "structure": {"cell": {"a": 6.23, "b": 6.931, "c": 6.417, "beta": 115.22}, "sites": [["Cu", "2m", 0.1612, 0, 0.3577], ["Pt", "1b", 0, 0.5, 0], ["Pt", "1h", 0.5, 0.5, 0.5], ["Pt", "2j", 0.5, 0.2484, 0], ["S", "2m", 0.2468, 0, 0.755], ["S", "2n", 0.2366, 0.5, 0.783], ["S", "4o", 0.2834, 0.2676, 0.2308]], "relaxed_in": "r²SCAN", "starting_structure": "a calculated one from the Materials Project"}, "values": {"host_band_gap_eV": 0.9, "p_type_limit_above_valence_band_eV": 0.15, "n_type_limit_below_conduction_band_eV": -0.35, "growth_for_these_limits": "the best for each doping"}, "ground_state": {"method": "r²SCAN", "program": "our DFT code", "energy_above_hull_meV_per_atom": 0, "magnetic_order": "none"}, "notes_on_the_results": {"notes": ["Aligned by the mean electrostatic potential, HSE06's valence-band top lies 0.53 eV below r²SCAN's, and its conduction-band bottom 0.11 eV above r²SCAN's, whose gap is 0.26 eV with the supercell's settings. These values leave out spin–orbit coupling, which widens the ground state's gap by 0.07 eV. The chemical potentials are bounded by the crystal's competing phases, calculated in our DFT code with r²SCAN at 0 K. Any lower form of its own formula is ignored.", "p-type limit: 0.15 eV, counted from the valence-band top into the gap. With the Fermi level there, Cu on Pt (+) costs nothing. By HSE06's edges that is too near the edge to tell whether p-type doping is hindered. This is in the growth that favours p-type doping most, with chemical potentials, counted from the elements at 0 K, of −0.38 eV for Cu, −0.83 eV for Pt and −0.26 eV for S, in equilibrium with solid PtS from the Materials Project and solid PtS₂ from the Materials Project.", "In that growth, with the Fermi level at the valence-band top, the formation energies, in the order in which the donors would pin it, are −0.15 eV for Cu on Pt (+), 0.50 eV for interstitial Cu (+), 2.44 eV for Pt on Cu (3+), 1.94 eV for the S vacancy (2+), 1.03 eV for Cu on S (+), 2.18 eV for interstitial S (2+), 2.21 eV for Pt on Cu (2+, spin 1/2), 4.92 eV for interstitial Pt (4+), 2.65 eV for S on Pt (2+), 1.54 eV for the S vacancy (+, spin 1/2), 3.52 eV for interstitial Pt (2+), 1.87 eV for S on Cu (+), 1.95 eV for S on Pt (+, spin 1/2), 2.02 eV for interstitial S (+, spin 1/2), 4.37 eV for Pt on S (2+), 2.20 eV for Pt on Cu (+), 2.58 eV for interstitial Pt (+, spin 1/2) and 3.89 eV for Pt on S (+, spin 1/2). Where a defect costs more at a greater charge, by these energies it never takes that charge with the Fermi level in the gap. Cu on Pt (+) has 4 S at 2.30 Å, where Pt had 4 S at 2.33 Å.", "n-type limit: −0.35 eV, counted from the conduction-band bottom into the gap, and so inside the band. Only with the Fermi level there would Cu on Pt (−) and Cu on Pt (2−, spin 1/2) cost nothing. This is in the same growth.", "In that growth, with the Fermi level at the conduction-band bottom, the formation energies, in the order in which the acceptors would pin it, are 0.35 eV for Cu on Pt (−), 0.71 eV for Cu on Pt (2−, spin 1/2), 0.38 eV for the Cu vacancy (−), 1.20 eV for Cu on Pt (3−), 1.01 eV for the Pt vacancy (2−), 3.00 eV for the Pt vacancy (4−), 2.51 eV for the Pt vacancy (3−, spin 1/2), 1.97 eV for the S vacancy (2−), 1.06 eV for interstitial Cu (−), 4.41 eV for the S vacancy (4−), 1.16 eV for the Pt vacancy (−, spin 1/2), 3.57 eV for the S vacancy (3−, spin 1/2), 5.00 eV for Cu on S (4−, spin 1/2), 2.55 eV for interstitial Pt (2−), 1.28 eV for Pt on Cu (−), 4.15 eV for Cu on S (3−), 6.27 eV for interstitial Pt (4−), 1.70 eV for Cu on S (−, spin 1), 3.44 eV for interstitial S (2−), 3.51 eV for Cu on S (2−, spin 1/2), 1.81 eV for S on Cu (−), 5.47 eV for interstitial Pt (3−, spin 1/2), 2.19 eV for interstitial Pt (−, spin 1/2), 4.62 eV for Pt on S (2−), 3.01 eV for interstitial S (−, spin 1/2) and 4.02 eV for Pt on S (−, spin 1/2). Where a defect costs more at a greater charge, by these energies it never takes that charge with the Fermi level in the gap. Cu on Pt (−) has 5 S at 2.34 to 2.85 Å, where Pt had 5 S at 2.33 to 2.92 Å.", "The Cu vacancy (+), the Pt vacancy (2+), the Pt vacancy (+), the S vacancy (4+), the S vacancy (3+), interstitial Cu (3+), interstitial Cu (2+), interstitial Pt (3+), interstitial S (4+), interstitial S (3+), Cu on Pt (3+), Cu on Pt (2+), Cu on S (3+), Cu on S (2+), Pt on S (4+), Pt on S (3+), S on Cu (3+), S on Cu (2+), S on Pt (4+) and S on Pt (3+) are left out, since each doesn't hold that charge here, and takes electrons from the valence band or from distant atoms. The Cu vacancy (3−), the Cu vacancy (2−), the S vacancy (−), interstitial Cu (3−), interstitial Cu (2−), interstitial S (4−), interstitial S (3−), Pt on Cu (3−), Pt on Cu (2−), Pt on S (4−), Pt on S (3−), S on Cu (3−), S on Cu (2−), S on Pt (2−) and S on Pt (−) are left out, since each doesn't hold that charge here, and gives electrons to the conduction band or to distant atoms. Whether a defect holds a charge was tested only in PBEsol or r²SCAN, so a state that is left out might be held with the Fermi level between r²SCAN's band edge and HSE06's. Both limits lie beyond r²SCAN's own band edges, so such a state could pin the Fermi level sooner. A hole or an electron in a wide orbital that is made of a band's own states is taken to move with that band's edge from r²SCAN to HSE06. The formation energies above include that change, which is 1.07 eV for the S vacancy (2+), 0.53 eV for the S vacancy (+, spin 1/2), 1.07 eV for interstitial Pt (2+), 2.14 eV for interstitial Pt (4+), 0.53 eV for interstitial Pt (+, spin 1/2), 1.07 eV for Pt on Cu (+), 1.07 eV for Pt on Cu (3+), 1.07 eV for Pt on Cu (2+, spin 1/2), 1.07 eV for Pt on S (2+), 0.53 eV for Pt on S (+, spin 1/2), 1.07 eV for S on Pt (2+), 0.23 eV for the S vacancy (2−), 0.45 eV for the S vacancy (4−), 0.34 eV for the S vacancy (3−, spin 1/2), 0.68 eV for interstitial Pt (4−), 0.56 eV for interstitial Pt (3−, spin 1/2), 0.11 eV for Cu on S (−, spin 1), 0.45 eV for Cu on S (3−), 0.34 eV for Cu on S (2−, spin 1/2), 0.56 eV for Cu on S (4−, spin 1/2), 0.23 eV for Pt on S (2−) and 0.11 eV for Pt on S (−, spin 1/2)."]}, "run_times": {"this_property": ["Our DFT code, r²SCAN single point (14 atoms, 40 k-points): 9 s on 4 vCPUs (AMD EPYC).", "Our DFT code, HSE06 single point with band energies (14 atoms, 72 k-points, bands at 6 k-points): 4.0 min on 16 vCPUs (AMD EPYC).", "Our DFT code, HSE06 single point (14 atoms, 72 k-points): 3.0 min on 16 vCPUs (AMD EPYC).", "Our DFT code, r²SCAN single point with band energies (14 atoms, 90 k-points, bands at 4 k-points): 18 s on 4 vCPUs (AMD EPYC).", "Our DFT code, r²SCAN DFPT Γ-point phonons, permittivity and Born charges with their ground state (14 atoms, 168 k-points, further k-points of its own for the field's response): 4.8 min on 16 vCPUs (AMD EPYC).", "pydefect, finite-size charge corrections, 254 runs: 2 to 4 s each on 4 vCPUs, summing to 9.4 min.", "Its runs, timed or not, include those on the perfect crystal, and any on an element, but not those behind its hull of competing phases."]}}